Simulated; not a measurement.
{"formula": "Na2InAsTe4", "space_group": "P2/m", "property": "electric field gradients and quadrupole couplings", "method": {"name": "r²SCAN+rVV10", "program": "dft", "known_error": "In our tests on 74 crystals, 83 quadrupole couplings of various elements lay typically 10% from the measured ones, and within 25% four times in five, though small ones can be far off."}, "notes": ["The gradients are for atoms at rest. Vzz is the tensor's principal value of largest size. A coupling is the size of eQVzz/h, for the isotope's tabulated quadrupole moment Q (Stone, IAEA, INDC(NDS)-0833, 2021). A site's number counts its element's sites in the structure's order.", "Spin–orbit coupling is left out, which can move the gradients at and beside In and Te. In our tests it moved some heavy elements' by next to nothing, and Bi's in Bi₂Se₃ by over half.", "The remaining notes are on the crystal's structure and ground state.", "With spin–orbit coupling a gap in r²SCAN+rVV10 is usually too narrow, so it needn't be nearer the real one than the gap without."], "caution": "The crystal's structure or ground state is in some doubt; see the notes after the results.", "structure": {"cell": {"a": 7.261, "b": 4.236, "c": 7.904, "beta": 108.09}, "sites": [["Na", "1a", 0, 0, 0], ["Na", "1e", 0.5, 0.5, 0], ["In", "1f", 0, 0.5, 0.5], ["As", "1g", 0.5, 0, 0.5], ["Te", "2m", 0.2458, 0, 0.7224], ["Te", "2n", 0.2666, 0.5, 0.2807]], "relaxed_in": "r²SCAN+rVV10", "starting_structure": "a calculated one from the Alexandria database"}, "values": {"sites": {"Na1": {"Vzz_1e21_V_per_m2": -0.22, "asymmetry": 0.33, "isotope": "23Na", "quadrupole_coupling_size_MHz": 0.551, "highest_NQR_line_MHz": 0.281}, "Na2": {"Vzz_1e21_V_per_m2": -0.26, "asymmetry": 0.46, "isotope": "23Na", "quadrupole_coupling_size_MHz": 0.647, "highest_NQR_line_MHz": 0.335}, "In": {"Vzz_1e21_V_per_m2": 0.81, "asymmetry": 0.41, "isotope": "115In", "quadrupole_coupling_size_MHz": 15.1, "highest_NQR_line_MHz": 2.48}, "As": {"Vzz_1e21_V_per_m2": -1.47, "asymmetry": 0.43, "Vzz_axis": "along a", "isotope": "75As", "quadrupole_coupling_size_MHz": 11.0, "highest_NQR_line_MHz": 5.67}, "Te1": {"Vzz_1e21_V_per_m2": 11.6, "asymmetry": 0.51}, "Te2": {"Vzz_1e21_V_per_m2": -11.7, "asymmetry": 0.58}}}, "ground_state": {"method": "r²SCAN+rVV10", "program": "dft", "energy_above_hull_meV_per_atom": 44, "magnetic_order": "none"}, "notes_on_the_results": {"notes": ["By Löwdin's projections, As's p orbital along the axis of Vzz holds 0.96 electrons, and the two across it 0.95 each on average. These counts move charge from anions to cations, so they compare only between sites with like neighbours, and to about 0.03 electron. In our tests an imbalance of under 0.2 electron followed the gradient poorly.", "The remaining notes are on the crystal's structure and ground state.", "In r²SCAN+rVV10, a gap as narrow as this crystal's is often half the real one, or less."]}, "run_times": {"this_property": ["r²SCAN+rVV10 single point with electric field gradients (8 atoms, 168 k-points): 40 s on 4 vCPUs (Intel Xeon).", "r²SCAN+rVV10 single point (8 atoms, 168 k-points): 61 s on 4 vCPUs (Intel Xeon).", "Together these used 6.7 vCPU-minutes."]}}